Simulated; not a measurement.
{"formula": "WS2", "space_group": "P6_3/mmc", "property": "large polarons", "method": {"name": "r²SCAN+rVV10, by Fröhlich's model and Feynman's solution of it, from the band masses, the Born charges and the vibrations at Γ, with the response to a field in r²SCAN", "program": "dft", "known_error": "In our tests on six simple semiconductors and halides, the electrons' coupling lay within 20% of the value that follows from measurements in five (listed by Devreese, arXiv:cond-mat/0004497) and was half of it in CuCl (whose measured phonon we took from memory), and holes, edges of d or f bands and compounds of Pb, Bi or Po weren't tested."}, "notes": ["Spin–orbit coupling is left out. Where the edge is made of the p, d or f levels of W, it can change a mass severalfold, and the other values change with the mass.", "Masses are in electron masses, at the polar phonons' energy from each band edge, and α is the Fröhlich coupling. The model leaves out short-range forces, which can trap a carrier whatever its α.", "Here k is in the reciprocal vectors of the cell that is given.", "The remaining notes are on the crystal's structure and ground state.", "The gap in r²SCAN+rVV10 is typically 20 to 30% too narrow, by our tests."], "caution": "Some of these results are doubtful; see the notes after them.", "structure": {"cell": {"a": 3.17, "c": 12.492}, "sites": [["W", "2c", "1/3", "2/3", 0.25], ["S", "4f", "1/3", "2/3", 0.6249]], "relaxed_in": "r²SCAN+rVV10", "starting_structure": "a measured one from the Crystallography Open Database"}, "values": {"electron_frohlich_coupling": 0.002, "electron_polaron_binding_meV": 0.11, "electron_polaron_mass_m_e": 0.54, "hole_frohlich_coupling": 0.003, "hole_polaron_binding_meV": 0.13, "hole_polaron_mass_m_e": 0.66, "mean_longitudinal_polar_phonon_meV": 47}, "ground_state": {"method": "r²SCAN+rVV10", "program": "dft", "energy_above_hull_meV_per_atom": 0, "magnetic_order": "none"}, "notes_on_the_results": {"notes": ["ε∞ is 10.65 and ε₀ is 10.7, and 1/ε∞ − 1/ε₀, as a mean over directions, is 0.000195. The longitudinal polar modes that screen most lie between 44 and 54 meV.", "Electrons, at a point near k = (0.17, 0.17, 0): the conductivity mass is 0.54, and α uses ⟨√m⟩² = 0.54. Summed over the polar modes, α is 0.00, and with a mean phonon of 47 meV the length √(ħ/2mω) is 12.2 Å. The polaron is bound by 0.11 meV, and its mass is 0.54.", "Holes, at Γ: the conductivity mass is 0.66, and α uses ⟨√m⟩² = 0.66. Summed over the polar modes, α is 0.00, and with a mean phonon of 47 meV the length √(ħ/2mω) is 11.1 Å. The polaron is bound by 0.13 meV, and its mass is 0.66.", "With so narrow a calculated gap, ε∞ and a light band's mass can be far off, and the polarons' values with them."]}, "run_times": {"this_property": ["r²SCAN+rVV10 finite-difference Γ-point phonons with their ground state (6 atoms, 243 k-points): 23 s on 16 vCPUs (Intel Xeon).", "r²SCAN DFPT permittivity and Born charges with their ground state (6 atoms, 243 k-points, 400-point k-mesh for the field's response in a reduced basis): 63 s on 4 vCPUs (AMD EPYC).", "r²SCAN+rVV10 single point with band energies, 3 runs (6 atoms, 98 k-points): from 5 s (bands at 42 k-points) to 7 s (bands at 99 k-points) on 4 vCPUs (AMD EPYC), summing to 17 s.", "Together these used 11 vCPU-minutes."]}}